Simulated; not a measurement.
{"series": "Nb adatoms on free-standing monolayers", "what_changes": "the monolayer", "about": "These values are gathered from the members' own records, and the series may have further members that aren't given here. A pair of members is compared in the methods that have both. The methods disagree on it if two put it in opposite orders, each by more than any stated margin, and it's otherwise too close to tell if one is within that margin. Signs are counted likewise. A percentage is null where the mean size is within the margin. Agreement between methods doesn't show that they're right.", "quantities": [{"quantity": "barrier for hopping, in the easiest direction, in eV", "methods_and_checks": ["Plane-wave PAW in the DFT code. Sites and paths were searched on a learned potential that was corrected to each member's first method, and were converged in every semilocal one, while any hybrid's values are single points. A barrier for hopping is the highest saddle on the lowest route that was found from the adatom's lowest site to a copy of it, less that site's energy. On flat faces, mostly of metals, r²SCAN+rVV10's barriers have a median error of 26% against 87 measurements, which misses our mark of 20%. Only 9 of them weren't on metals."], "members": [{"member": "graphene", "note": "Its own record lists a doubt.", "r²SCAN+rVV10": 0.219, "PBEsol": 0.587}, {"member": "monolayer 1T-HfSe₂", "note": "Its own record lists a doubt.", "r²SCAN+rVV10": 1.142, "rev-vdW-DF2": 1.074, "HSE06": 1.178}, {"member": "monolayer 1T-HfS₂", "note": "Its own record lists a doubt.", "r²SCAN+rVV10": 1.299, "rev-vdW-DF2": 1.298, "PBEsol": 1.407, "HSE06": 1.382}, {"member": "monolayer 1T-SnS₂", "note": "Its own record lists a doubt.", "r²SCAN+rVV10": 1.145, "rev-vdW-DF2": 0.811, "PBEsol": 1.045, "HSE06": 1.147}, {"member": "monolayer 1T-ZrS₂", "note": "Its own record lists a doubt.", "r²SCAN+rVV10": 1.347, "rev-vdW-DF2": 1.212, "PBEsol": 1.361, "HSE06": 1.446}, {"member": "monolayer MoSe₂", "note": "Its own record lists a doubt.", "r²SCAN+rVV10": 0.58, "HSE06": 0.623}, {"member": "monolayer MoS₂", "note": "Its own record lists a doubt.", "r²SCAN+rVV10": 0.686, "HSE06": 0.75}, {"member": "monolayer MoTe₂", "note": "Its own record lists a doubt, and the adatom is only metastable on the surface. A rearranged structure has an adsorption energy of -4.15 eV in r²SCAN+rVV10.", "r²SCAN+rVV10": 0.524, "HSE06": 0.516}, {"member": "monolayer WSe₂", "note": "Its own record lists a doubt, and the adatom is only metastable on the surface. A rearranged structure has an adsorption energy of -3.75 eV in r²SCAN+rVV10.", "r²SCAN+rVV10": 0.403, "HSE06": 0.368}, {"member": "monolayer WS₂", "note": "Its own record lists a doubt, and the adatom is only metastable on the surface. A rearranged structure has an adsorption energy of -3.67 eV in r²SCAN+rVV10.", "r²SCAN+rVV10": 0.579, "PBEsol": 0.794, "HSE06": 0.601}, {"member": "monolayer h-BN", "note": "Its own record lists a doubt.", "r²SCAN+rVV10": 0.36, "HSE06": 0.364}]}, {"quantity": "adsorption energy, in eV", "methods_and_checks": ["Plane-wave PAW in the DFT code. Sites and paths were searched on a learned potential that was corrected to each member's first method, and were converged in every semilocal one, while any hybrid's values are single points. An adsorption energy is from the clean slab and the free atom, and is negative where the atom binds. Against 26 measured adsorption energies of metal atoms, nearly all on metals, r²SCAN+rVV10's median error is 26% (0.53 eV; always guessing the measured median gives 15%), and it binds too strongly in 21. That misses our mark of 10%."], "members": [{"member": "graphene", "note": "Its own record lists a doubt.", "r²SCAN+rVV10": -1.301, "PBEsol": -1.994}, {"member": "monolayer 1T-HfSe₂", "note": "Its own record lists a doubt.", "r²SCAN+rVV10": -4.082, "rev-vdW-DF2": -4.871, "PBEsol": -5.438, "HSE06+D3(BJ)": -4.304}, {"member": "monolayer 1T-HfS₂", "note": "Its own record lists a doubt.", "r²SCAN+rVV10": -4.457, "rev-vdW-DF2": -5.222, "PBEsol": -5.803, "HSE06+D3(BJ)": -4.679}, {"member": "monolayer 1T-PtSe₂", "note": "Its own record lists a doubt, and the adatom is only metastable on the surface. A rearranged structure has an adsorption energy of -6.00 eV in r²SCAN+rVV10.", "r²SCAN+rVV10": -4.237, "rev-vdW-DF2": -4.887, "PBEsol": -5.173, "HSE06+D3(BJ)": -4.435}, {"member": "monolayer 1T-PtS₂", "note": "Its own record lists a doubt, and the adatom is only metastable on the surface. A rearranged structure has an adsorption energy of -6.43 eV in r²SCAN+rVV10.", "r²SCAN+rVV10": -4.324, "rev-vdW-DF2": -5.003, "PBEsol": -5.315, "HSE06+D3(BJ)": -4.495}, {"member": "monolayer 1T-SnS₂", "note": "Its own record lists a doubt.", "r²SCAN+rVV10": -5.765, "rev-vdW-DF2": -6.725, "PBEsol": -6.857, "HSE06+D3(BJ)": -5.889}, {"member": "monolayer 1T-ZrS₂", "note": "Its own record lists a doubt.", "r²SCAN+rVV10": -5.014, "rev-vdW-DF2": -5.751, "PBEsol": -6.318, "HSE06+D3(BJ)": -5.22}, {"member": "monolayer MoSe₂", "note": "Its own record lists a doubt.", "r²SCAN+rVV10": -2.172, "HSE06+D3(BJ)": -2.434}, {"member": "monolayer MoS₂", "note": "Its own record lists a doubt.", "r²SCAN+rVV10": -2.633, "HSE06+D3(BJ)": -2.857}, {"member": "monolayer MoTe₂", "note": "Its own record lists a doubt, and the adatom is only metastable on the surface. A rearranged structure has an adsorption energy of -4.15 eV in r²SCAN+rVV10.", "r²SCAN+rVV10": -2.151, "HSE06+D3(BJ)": -2.478}, {"member": "monolayer WSe₂", "note": "Its own record lists a doubt, and the adatom is only metastable on the surface. A rearranged structure has an adsorption energy of -3.75 eV in r²SCAN+rVV10.", "r²SCAN+rVV10": -1.684, "HSE06+D3(BJ)": -1.93}, {"member": "monolayer WS₂", "note": "Its own record lists a doubt, and the adatom is only metastable on the surface. A rearranged structure has an adsorption energy of -3.67 eV in r²SCAN+rVV10.", "r²SCAN+rVV10": -2.049, "PBEsol": -2.681, "HSE06+D3(BJ)": -2.27}, {"member": "monolayer h-BN", "note": "Its own record lists a doubt.", "r²SCAN+rVV10": -0.928, "rev-vdW-DF2": -1.052, "PBEsol": -1.117, "HSE06+D3(BJ)": -0.907}]}]}